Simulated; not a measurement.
{"formula": "Sc2Ta4Al3C3", "space_group": "C2/c", "property": "plasma frequency and Fermi velocity", "method": {"name": "r²SCAN", "program": "The DFT code and BoltzTraP2 26.3.1", "known_error": "In our tests on 28 metals, its plasma frequencies missed the measured ones by 13% in the median and were mostly too high, most of all in the magnets Fe and FeSn, at 1.7 and 2.6 times the measured."}, "notes": ["BoltzTraP2 interpolated the bands from 3852 irreducible k-points. The sums over the Fermi surface are at 300 K, without spin–orbit coupling. The plasma frequency is Drude's, unscreened. All electrons are taken to have one mean free path λ, which isn't calculated. Correlations that make electrons heavier are left out."], "values": {"plasma_frequency_eV": 2.35, "rms_fermi_velocity_1e5_m_per_s": 2.35, "resistivity_times_mean_free_path_1e-16_ohm_m2": 23.3, "lowest_plasma_frequency_eV": 2.2, "highest_plasma_frequency_eV": 2.53, "resistivity_times_mean_free_path_along_best_axis_1e-16_ohm_m2": 20.2, "resistivity_times_mean_free_path_along_worst_axis_1e-16_ohm_m2": 27.2}, "structure": {"cell": {"a": 9.511, "b": 5.486, "c": 14.339, "beta": 103.19}, "sites": [["Sc", "8f", 0.0444, 0.0799, 0.8975], ["Ta", "8f", 0.1113, 0.4075, 0.0821], ["Ta", "8f", 0.2265, 0.4206, 0.418], ["Al", "4e", 0, 0.4407, 0.25], ["Al", "8f", 0.2372, 0.1513, 0.2514], ["C", "4c", 0.25, 0.25, 0], ["C", "8f", 0.0847, 0.2538, 0.4999]], "relaxed_in": "r²SCAN", "starting_structure": "a calculated one from the Open Quantum Materials Database"}, "ground_state": {"method": "r²SCAN", "program": "dft", "energy_above_hull_meV_per_atom": 0, "magnetic_order": "none"}, "notes_on_the_results": {"notes": ["The plasma frequency is 2.53 eV at 19° from a, 2.32 along b and 2.20 at 19° from the normal to the ab plane, with a root mean square of 2.35. On their own k-mesh, these sums have 0.58 states per eV and atom at the Fermi level.", "The resistivity times λ is 20.2 × 10⁻¹⁶ Ω m² at 21° from [10−1], 23.7 along b and 27.2 at 2° from [101], with a harmonic mean of 23.3."]}, "run_times": {"this_property": ["r²SCAN single point with band energies, 13 runs (24 atoms, 144 k-points): from 20 s (bands at 64 k-points) to 76 s (bands at 963 k-points) on 16 vCPUs (AMD EPYC), summing to 12 min.", "BoltzTraP2, band interpolation and Boltzmann transport, 4 runs (24 atoms, 8 bands): from 3 s (64 irreducible k-points) to 8 s (1,214 irreducible k-points) on 4 vCPUs (AMD EPYC), summing to 17 s.", "BoltzTraP2, band interpolation and Boltzmann transport (24 atoms, 8 bands, 3,852 irreducible k-points): 33 s on 32 vCPUs (AMD EPYC).", "Together these used 3.4 vCPU-hours."]}}